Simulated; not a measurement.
{"formula": "Pt2GeSi2", "space_group": "P2_1/m", "property": "Bader charges", "method": {"name": "r²SCAN, with Bader's analysis of the density", "program": "our DFT code", "known_error": "In our tests on over 100 crystals, our DFT code's and VASP's mean charges of an element differed by 0.01 e in the median, and by about 0.3 e at most, in perchlorates, where our DFT code's match a calculation with all the electrons."}, "notes": ["Sites are numbered by element in the order of the structure's list, and are given only where an element's atoms differ by 0.05 e or more.", "A Bader charge is not an oxidation state: in a salt it's usually smaller, and in an alloy it also counts how the atoms share the space.", "Our own script averages the atoms' charges, and gives any maximum of the density on a bond between two like atoms of a non-metal or metalloid to those atoms.", "Electrons between the atoms, as in an electride, count as an atom's unless the density has a maximum there.", "The values leave out spin–orbit coupling."], "values": {"mean_charges_e": {"Pt": -1.3, "Ge": 0.59, "Si": 1.0}, "charges_of_unlike_sites_e": {"Pt1": -1.07, "Pt2": -1.52, "Si1": 1.09, "Si2": 0.92}, "mean_basin_volumes_Å3": {"Pt": 22.2, "Ge": 14.3, "Si": 13.4}}, "structure": {"cell": {"a": 6.02, "b": 3.613, "c": 7.864, "beta": 92.35}, "sites": [["Pt", "2e", 0.1851, 0.25, 0.4753], ["Pt", "2e", 0.3006, 0.25, 0.8406], ["Ge", "2e", 0.566, 0.25, 0.3635], ["Si", "2e", 0.6876, 0.25, 0.9629], ["Si", "2e", 0.9166, 0.25, 0.7216]], "relaxed_in": "r²SCAN", "starting_structure": "a calculated one from the Alexandria database"}, "ground_state": {"method": "r²SCAN", "program": "our DFT code", "energy_above_hull_meV_per_atom": 107, "magnetic_order": "none"}, "run_times": {"this_property": ["Our DFT code, r²SCAN single point with Bader charges (10 atoms, 490 k-points): 13 s on 16 vCPUs (AMD EPYC)."]}}